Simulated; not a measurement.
{"conductor": "RhSi (B20)", "space_group": "P2_13 (198)", "shape": "a free-standing wire along [100]", "atoms_in_the_bare_cut's_repeat": "Rh16Si16", "nominal_diameter_nm_at_r²SCAN's_lattice": 1.06, "series": ["The wires of RhSi (B20) along [100]"], "about": "The ballistic conductance counts the channels that are open along the current, with the atoms at rest. It's the most that this perfect periodic structure could pass, with ideal contacts, and isn't a resistivity: a real line conducts far less once it's longer than a mean free path, and roughness can scatter its surface's states most.", "method": "Plane-wave PAW DFT in VASP, in r²SCAN, PBEsol, RPBE and PBEsol+SOC, at 450 eV, with the datasets Si and Rh_pv, about 11 Å of vacuum and no dipole correction. The structure is r²SCAN's, and in PBEsol and RPBE it's scaled evenly to that method's own bulk volume, without being relaxed again. PBEsol+SOC adds spin–orbit coupling to PBEsol's converged potential, without further self-consistency. The self-consistent run, which gives the work function, has a Gaussian smearing of 0.06 eV, and k-points that span 60 Å or more. In its fixed potential we took the bands and their slopes at 51 k-points in r²SCAN, on a mesh that is 3 times as fine near the Fermi level. Our own script then continued each level linearly across its cell of that mesh, found the chemical potential at 300 K, and averaged the number of open channels over the electrons' energies. The bulk's values are calculated likewise, along the same direction. The nominal diameter and cross-section are those of a cylinder that holds the conductor's atoms at the bulk's mean volume for an atom. The excess energy is at 0 K, over as much of the bulk crystal as its atoms make. 1 fΩ m² is 10⁻¹⁵ Ω m², and one quantum is 77.5 µS.", "structure_found_by": "Of the round cuts of about this diameter through the crystal, we took the one that breaks the fewest bonds for its girth and keeps near the formula, by a count of bonds and not by DFT. It keeps r²SCAN's bulk lattice along its axis, in the shortest repeat. PBEsol relaxed all its atoms, both as cut and from a shaken start with no symmetry. The shaken one ended no lower, to within 9 meV, so r²SCAN then relaxed the other. Longer repeats and other packings weren't searched, so it needn't be the lowest form, and a real wire might reconstruct or break up. r²SCAN's relaxation has 0.1 eV of smearing, and k-points that span 40 Å or more. With those it also tried a start with parallel moments and one with mixed signs. No moment of 0.1 μB stayed that lowers the cell by 3 meV, so the final runs start with no spin.", "tests": "Our sums gave free electrons' exact conductance within 1% in one, two and three dimensions, but they can miscount at a node or a small gap, usually upwards, unless the mesh there is very fine. Several metals' bulk conductances are within about 1% of those that a second code, our DFT code, gave by another method, and CoSi's and CuAl2's within 3%. A finer mesh moved most tested bulks' by at most about 1%. In six wires, of Cu, Ru, Mo, NiAl, CoSi and NbAs, a cutoff of 600 eV, 5 Å more vacuum or denser k-points in the self-consistent run moved r²SCAN's conductance by at most 1.3%, its excess energy by 0.2% and its work function by 0.09 eV (2%). Two other settings matter more. ", "lab_check": "The conductance hasn't been checked against measurements. The work functions missed our check, on 24 clean faces of ten elements, in films of 1.5 nm or more, against Derry, Kern and Worth's recommended values (as arXiv:1902.07811 quotes them). On average r²SCAN's were 0.28 eV (5.9%) off, PBEsol's 0.20 eV (4.2%) and RPBE's 0.41 eV (8.7%), mostly too low, where our mark was 5%. Their changes between faces were 38 to 43% off, against a mark of 35%, though about 89% had the right sign.", "results": {"r²SCAN": {"ballistic_conductance_along": {"[100]": {"in_quanta_of_2e2_over_h": 2.93, "per_area_of_the_cross_section_per_fOhm_m2": 0.259, "the_bulk's_per_fOhm_m2": 0.0956, "over_the_bulk's": 2.7, "quanta_with_the_chemical_potential_shifted_by_eV": {"-0.2": 2.6, "-0.1": 2.51, "+0.1": 2.33, "+0.2": 2.13}, "conductivity_over_the_bulk's_if_all_states_had_one_lifetime": 2.16}}, "density_of_states_at_the_chemical_potential_per_eV_and_atom_of_the_conductor": 0.284, "the_bulk's_density_of_states": 0.126, "work_function_eV": 4.79, "excess_energy_eV_per_atom": 0.527, "excess_energy_per_nominal_surface_J_m2": 1.73}, "PBEsol": {"lengths_scaled_by": 0.9973, "ballistic_conductance_along": {"[100]": {"in_quanta_of_2e2_over_h": 2.88, "per_area_of_the_cross_section_per_fOhm_m2": 0.256, "the_bulk's_per_fOhm_m2": 0.0982, "over_the_bulk's": 2.6, "quanta_with_the_chemical_potential_shifted_by_eV": {"-0.2": 2.62, "-0.1": 2.41, "+0.1": 2.27, "+0.2": 2.31}, "conductivity_over_the_bulk's_if_all_states_had_one_lifetime": 1.94}}, "density_of_states_at_the_chemical_potential_per_eV_and_atom_of_the_conductor": 0.32, "the_bulk's_density_of_states": 0.132, "work_function_eV": 4.81, "excess_energy_eV_per_atom": 0.586, "excess_energy_per_nominal_surface_J_m2": 1.94}, "RPBE": {"lengths_scaled_by": 1.0112, "ballistic_conductance_along": {"[100]": {"in_quanta_of_2e2_over_h": 2.91, "per_area_of_the_cross_section_per_fOhm_m2": 0.251, "the_bulk's_per_fOhm_m2": 0.102, "over_the_bulk's": 2.46, "quanta_with_the_chemical_potential_shifted_by_eV": {"-0.2": 2.67, "-0.1": 2.57, "+0.1": 2.23, "+0.2": 2.12}, "conductivity_over_the_bulk's_if_all_states_had_one_lifetime": 1.89}}, "density_of_states_at_the_chemical_potential_per_eV_and_atom_of_the_conductor": 0.33, "the_bulk's_density_of_states": 0.147, "work_function_eV": 4.63, "excess_energy_eV_per_atom": 0.433, "excess_energy_per_nominal_surface_J_m2": 1.39}, "PBEsol+SOC": {"lengths_scaled_by": 0.9973, "ballistic_conductance_along": {"[100]": {"in_quanta_of_2e2_over_h": 2.89, "per_area_of_the_cross_section_per_fOhm_m2": 0.256, "the_bulk's_per_fOhm_m2": 0.0955, "over_the_bulk's": 2.68, "quanta_with_the_chemical_potential_shifted_by_eV": {"-0.2": 2.6, "-0.1": 2.44, "+0.1": 2.31, "+0.2": 2.27}, "conductivity_over_the_bulk's_if_all_states_had_one_lifetime": 1.98}}, "density_of_states_at_the_chemical_potential_per_eV_and_atom_of_the_conductor": 0.32, "the_bulk's_density_of_states": 0.131}}, "agreement_on_the_conductance_per_area": {"[100]": {"range_across_methods_as_percent_of_their_mean": 3, "it_is": "above the bulk's in every method"}}, "inside_the_wire": {"about": "In r²SCAN. The shares of the conductance along [100] weigh each state by its projections on the atoms' spheres, which favour d orbitals.", "a_bond_joins_atoms_of_the_ideal_cut_within_A": 2.98, "percent_of_the_bulk's_bonds_lost": 25, "mean_change_in_a_bond's_length_percent": -1.4, "widest_distance_across_between_nuclei_A": 9.5, "percent_of_atoms_that_lost_a_bond": 69, "percent_of_the_conductance_on_those": 66}, "structure_in_r²SCAN": {"repeat_A": [[4.6857, 0.0, 0.0]], "currents'_directions": {"[100]": [1.0, 0.0, 0.0]}, "atoms_A": [["Rh", 3.94, 5.524, 8.797], ["Si", 0.768, 4.024, 10.324], ["Rh", 1.564, 6.323, 10.262], ["Si", 1.611, 5.492, 7.948], ["Si", 3.902, 6.429, 11.112], ["Rh", 3.093, 4.108, 11.102], ["Si", 3.091, 3.156, 8.823], ["Rh", 0.709, 3.253, 8.0], ["Si", 3.143, 7.846, 8.814], ["Rh", 0.773, 7.735, 7.963], ["Si", 1.488, 5.53, 12.767], ["Rh", 3.081, 4.036, 6.541], ["Si", 3.93, 6.331, 6.331], ["Rh", 1.745, 1.786, 10.284], ["Si", 0.645, 8.855, 10.455], ["Rh", 0.724, 3.191, 12.562], ["Si", 4.087, 1.712, 11.051], ["Rh", 2.955, 8.676, 11.079], ["Rh", 3.836, 5.475, 13.375], ["Rh", 0.638, 7.76, 12.57], ["Si", 0.749, 4.103, 5.743], ["Rh", 1.579, 6.345, 5.694], ["Rh", 4.036, 0.896, 8.775], ["Si", 3.05, 3.17, 13.279], ["Si", 1.696, 0.921, 8.055], ["Si", 3.767, 1.704, 6.531], ["Rh", 3.16, 8.628, 6.505], ["Si", 2.953, 7.677, 13.249], ["Rh", 4.179, 10.002, 8.783], ["Si", 1.825, 10.01, 8.105], ["Si", 0.82, 8.713, 5.804], ["Rh", 1.435, 1.791, 5.845]]}, "run_times": ["r²SCAN relaxation of a bulk crystal, in VASP, 2 runs (8 atoms): 53 to 181 s each on 16 vCPUs (AMD EPYC).", "r²SCAN bands of a bulk crystal, in VASP (8 atoms): 1,156 s on 32 vCPUs (Intel Xeon).", "PBEsol relaxation of a bulk crystal, in VASP, 2 runs (8 atoms): 17 to 56 s each on 16 vCPUs (AMD EPYC, Intel Xeon).", "PBEsol bands of a bulk crystal, in VASP (8 atoms): 539 s on 32 vCPUs (AMD EPYC).", "RPBE relaxation of a bulk crystal, in VASP, 2 runs (8 atoms): 51 to 68 s each on 16 vCPUs (AMD EPYC, Intel Xeon).", "RPBE bands of a bulk crystal, in VASP (8 atoms): 1,160 s on 32 vCPUs (Intel Xeon).", "PBEsol bands with spin–orbit coupling of a bulk crystal, in VASP (8 atoms): 4,425 s on 32 vCPUs (Intel Xeon).", "PBEsol relaxation of a wire, in VASP, 2 runs (32 atoms): 657 to 715 s each on 32 vCPUs (Intel Xeon).", "r²SCAN relaxation of a wire, in VASP (32 atoms): 806 s on 32 vCPUs (AMD EPYC).", "r²SCAN single point of a wire, in VASP, 2 runs (32 atoms): 1,223 to 1,669 s each on 32 vCPUs (Intel Xeon).", "r²SCAN bands of a wire, in VASP (32 atoms): 3,062 s on 32 vCPUs (Intel Xeon).", "r²SCAN single point of a bulk crystal, in VASP (8 atoms): 276 s on 16 vCPUs (AMD EPYC).", "PBEsol bands of a wire, in VASP (32 atoms): 1,370 s on 32 vCPUs (AMD EPYC).", "PBEsol single point of a bulk crystal, in VASP (8 atoms): 320 s on 16 vCPUs (Intel Xeon).", "RPBE bands of a wire, in VASP (32 atoms): 2,355 s on 32 vCPUs (Intel Xeon).", "RPBE single point of a bulk crystal, in VASP (8 atoms): 149 s on 16 vCPUs (AMD EPYC).", "PBEsol bands with spin–orbit coupling of a wire, in VASP (32 atoms): 6,408 s on 32 vCPUs (AMD EPYC)."]}